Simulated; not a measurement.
{"formula": "CrNbO4", "space_group": "I4_1md", "property": "relaxed structure and formation energy", "method": {"name": "r²SCAN+U (U = 1 eV on Cr)", "program": "dft", "known_error": "On oxides and halides with a U in our tests, it missed measured formation enthalpies by 0.03 eV per atom and volumes by 1% on average. Its competing phases and elements may have used any of our builds. Put on one zero, their energies agreed within 0.13 meV per atom in nine of ten, but about one magnetic run in fifty ended in another state."}, "notes": ["A learned potential took the relaxation's first steps, and DFT finished it. No distortion of lower symmetry was looked for, except any that an order of spins or orbitals brings, so the crystal may be unstable against one.", "The hull is built from a list of measured and predicted phases of these elements, in the same method. Most of those were relaxed by a learned potential and then loosely by DFT, which in a few left the potential's cell as it was.", "The energies of the metals with a U, and of O₂, F₂ and Cl₂, each have a shift that is fitted to measured formation enthalpies.", "A label such as O1 counts that element's sites, in the structure's order.", "The formation energy is relative to Cr's fitted energy, bcc Nb and O₂'s fitted energy.", "The relaxed crystal is itself among the listed phases, one from the Materials Project.", "Its gap is called direct or indirect in the zone of the magnetic cell, which is twice as large as the crystal's primitive cell and folds its bands.", "In our tests on oxides, the gap in r²SCAN with a U missed measured ones by 0.5 eV on average, and was about as often too wide as too narrow.", "r²SCAN+U can choose the wrong magnetic order, or give one to a crystal that really has none."], "values": {"formation_energy_eV_per_atom": -2.747, "energy_above_hull_meV_per_atom": 8, "band_gap_eV": 2.27, "gap_is_direct": false, "least_direct_gap_eV": 2.3, "density_g_per_cm3": 5.3, "volume_Å3_per_atom": 10.9, "magnetic_order": "antiferromagnetic", "kind_of_order_is_decided_in_this_method": true, "net_moment_μB_per_formula_unit": 0.0, "dimensions_of_bonding": 3, "is_polar": true, "nearest_neighbours_Å": {"Nb–O": 1.91, "Cr–O": 1.97}, "neighbours": {"Cr": "6 O (2 at 1.97, 2 at 1.99 and 2 at 2.03 Å) [CrO₆ octahedron, angles 80 to 99°]", "Nb": "6 O (2 at 1.91, 2 at 2.01 and 2 at 2.05 Å) [NbO₆ octahedron, angles 78 to 98°]", "O1": "1 Cr at 1.97 Å and 2 Nb at 2.01 and 2.05 Å", "O2": "1 Nb at 1.91 Å and 2 Cr at 1.99 and 2.03 Å"}, "shortest_distances_of_other_pairs_Å": {"Cr–Nb": 2.95, "Cr–Cr": 3.62, "Nb–Nb": 3.62}, "lowest_mixture_of_other_formulas": [{"formula": "Nb2O5", "space_group": "C2/c", "share_of_atoms": 0.583, "formation_energy_eV_per_atom": -2.995, "structure_is_from": "the Materials Project"}, {"formula": "Cr2O3", "space_group": "R-3c", "share_of_atoms": 0.417, "formation_energy_eV_per_atom": -2.375, "structure_is_from": "the Materials Project"}], "energy_above_that_mixture_meV_per_atom": -10}, "measured": ["Measured on CrNbO4 (alloy, P42/mnm): band gap 2.39 eV (UV-vis diffuse reflectance)."], "structure": {"cell": {"a": 6.589, "c": 6.025}, "sites": [["Cr", "4a", 0, 0, 0], ["Nb", "4a", 0, 0, 0.4891], ["O", "8b", 0, 0.1953, 0.753], ["O", "8b", 0, 0.1987, 0.2573]], "relaxed_in": "r²SCAN+U (U = 1 eV on Cr)", "before_relaxation": {"source": "a calculated one from the Materials Project", "space_group": "I4_1md", "cell": {"a": 6.617, "c": 6.047}, "sites": [["Cr", "4a", 0, 0, 0], ["Nb", "4a", 0, 0, 0.4886], ["O", "8b", 0, 0.1946, 0.7559], ["O", "8b", 0, 0.2003, 0.2548]]}}, "notes_on_the_results": {"notes": ["Through its 6 O, Cr shares edges with 2 Nb, and corners with 4 Cr (Cr–O–Cr 129°) and 4 Nb. Through its 6 O, Nb shares edges with 2 Cr, and corners with 4 Cr and 4 Nb (Nb–O–Nb 127°).", "The crystal lies 8 meV per atom above another structure of this formula, one from Alexandria in space group C2/m. That structure has a formation energy of −2.755 eV per atom and 12.5 Å³ per atom, and is listed with 12 atoms in its primitive cell. On its own mesh of k-points, that structure's gap is 2.2 eV in r²SCAN+U (a full calculation may find another magnetic order, and a gap that differs by about 1 eV).", "Occupations of the d shells' natural orbitals, out of 1 for each spin, with U = 1 eV on Cr: Cr, majority 0.98 × 2, 0.97, 0.31, 0.29 and minority 0.24, 0.23, 0.09 × 2, 0.08."]}, "run_times": {"relaxation_and_ground_state": ["r²SCAN+U single point, 11 runs: from 5 s (12 atoms, 45 k-points, light settings) to 54 s (48 atoms, 16 k-points, spin-polarised, light settings) on 4 vCPUs, summing to 2.8 min.", "r²SCAN+U single point, 2 runs (spin-polarised): 5 s (12 atoms, 7×7×7 k-mesh) and 21 s (24 atoms, 180 k-points) on 16 vCPUs (AMD EPYC).", "r²SCAN+U relaxation (12 atoms, 4×4×4 k-mesh, spin-polarised, 7 steps): 13 s on 4 vCPUs (AMD EPYC 9R45).", "r²SCAN+U single point with band energies (24 atoms, 180 k-points, bands at 88 k-points, spin-polarised): 34 s on 16 vCPUs (AMD EPYC).", "r²SCAN+U single point with band energies, 2 runs (24 atoms, 180 k-points, spin-polarised): 50 s (bands at 15 k-points) and 58 s (bands at 17 k-points) on 4 vCPUs (AMD EPYC 9R45).", "Together these used 35 vCPU-minutes."]}}